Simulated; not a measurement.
{"formula": "Sn4SeS5", "space_group": "C2/m", "property": "lattice thermal conductivity", "of": {"temperature_K": 600}, "method": {"name": "the phonons' Boltzmann equation with three-phonon, four-phonon and isotope scattering but none by electrons, and wave-like tunnelling between branches, on forces from r²SCAN+rVV10", "program": "The DFT code, phono3py 4.13 and FourPhonon 1.3, with our own scripts for the force constants", "known_error": "In our tests near 300 K, some in PBEsol, crystals that were too anharmonic for this method or had imaginary modes came out at 0.3 to 4 times the measured value."}, "notes": ["The crystal is taken as perfectly ordered, and any mixing of its elements on one kind of site, as in a solid solution, would usually lower the conductivity, and greatly if their masses differ widely.", "An element's sites are numbered in the order in which the structure lists them.", "The supercells' electrons are smeared by 0.2 eV, which weakens any anomaly that comes from the Fermi surface.", "Wavevectors q are in the reciprocal axes of the conventional cell.", "The values leave out spin–orbit coupling."], "caution": "Some of these results are doubtful; see the notes after them.", "structure": {"cell": {"a": 16.766, "b": 3.754, "c": 8.344, "beta": 101.52}, "sites": [["Sn", "4i", 0.1722, 0, 0.0886], ["Sn", "4i", 0.4932, 0, 0.7251], ["Se", "2a", 0, 0, 0], ["S", "2c", 0, 0, 0.5], ["S", "4i", 0.3272, 0, 0.1384], ["S", "4i", 0.3336, 0, 0.701]], "relaxed_in": "r²SCAN+rVV10", "starting_structure": "a calculated one from the Alexandria database"}, "values": {"conductivity_W_per_m_K": null}, "ground_state": {"method": "r²SCAN+rVV10", "program": "dft", "energy_above_hull_meV_per_atom": 104, "magnetic_order": "none"}, "notes_on_the_results": {"notes": ["The conductivity isn't settled, since in displacements as large as thermal motion's at 600 K the cubic forces are 31.0% of the harmonic ones, and we trust force constants of the lattice at rest only up to 30%. The fitted force constants give no imaginary phonon.", "Its phonons' widths are on average 11.4% of their frequencies, where we trust this perturbation theory only up to 8%. The solution itself came to 0.74 W/(m K), as a mean over directions. That and the figures below may be far off, and count as no values. In our tests, crystals that were too anharmonic mostly came out at 0.4 to 0.9 times their measured conductivities, but CuI at 4 times. The force constants were fitted to the forces in 142 randomly displaced supercells, without the long-range forces of Born charges, which need a gap.", "By direction, the solution came to 0.60 W/(m K) along a, 1.24 along b and 0.43 along c, and its principal values are 0.30, 0.66 and 1.24. The lowest lies 25° from the normal to a and b.", "In r²SCAN+rVV10 the crystal has no gap, or one of under 0.1 eV. Heat that electrons carry, which is most of a good metal's, is left out, and so is their scattering of phonons. In our test, InAs, InSb and black phosphorus, whose calculated gaps are under 0.1 eV, came within 13% of their measured conductivities. Cu, TiC and θ-TaN came within 15% of the lattice's part in published calculations that have that scattering, but W was 4 times as high. Al was about 2 to 3.5 times as high as published even without it. TiN, HfN, TaC and NbC, which were checked for their high values, were 4 to 9 times as high as published lattice parts.", "The heat capacity is 1.59 MJ/(m³ K). In displacements as large as classical thermal motion's, the cubic forces are 31% of the harmonic ones. The strongest bonds set that figure, which says little of a loosely held atom. Over all the modes, most of which carry little heat, the phonons' widths are on average 11.4% of their frequencies. Four-phonon collisions make 12% of the scattering of those that carry the heat.", "Half of the heat is carried by phonons below 37 cm⁻¹, and nine tenths below 109, in a spectrum that reaches 288. Half is carried by free paths of over 5.3 nm, in modes that hold 1.6% of the heat capacity. Half is carried by phonons that are faster than 1.8 km/s, and half by those that live longer than 2.9 ps. These medians follow whichever modes still carry the heat, so more scattering can raise them. Those figures are of the mean over directions. In the worst one, half of the heat is carried by modes that hold 1.2% of the heat capacity, and the carriers' velocities have a median component that way of 0.75 km/s, and their lifetimes a median of 2.2 ps. In the best, those are 1.6%, 1.6 km/s and 2.4 ps.", "By frequency, in steps of 20 cm⁻¹ from zero, the shares of the heat are 17, 36, 19, 9, 7, 5 and 3%, with 4% above 140. By branch, counted from the lowest at each wavevector, the first 6 carry 22, 22, 22, 5, 4 and 3%, and the other 24 together 22%.", "These are the 8 modes with the largest shares of the heat on this mesh of 918 wavevectors, each with its number of equivalent wavevectors, its frequency, speed and lifetime, and their joint share: branch 2 at q = (1/3, 0, 0), ×2, 13 cm⁻¹, 2.1 km/s, 43 ps, 3.0%; branch 3 at q = (0, 1/17, 0), ×2, 24 cm⁻¹, 4.5 km/s, 10 ps, 2.5%; branch 3 at q = (1/3, 1/17, 0), ×4, 33 cm⁻¹, 3.8 km/s, 6.5 ps, 2.2%; branch 2 at q = (0, 1/17, 1/9), ×4, 14 cm⁻¹, 2.4 km/s, 17 ps, 2.1%; branch 3 at q = (1/3, 0, 0), ×2, 27 cm⁻¹, 3.9 km/s, 6.3 ps, 1.5%; branch 3 at q = (1/3, 1/17, 1/9), ×4, 32 cm⁻¹, 3.5 km/s, 6.3 ps, 1.5%; branch 1 at q = (0, 1/17, 0), ×2, 10 cm⁻¹, 1.8 km/s, 32 ps, 1.2%; branch 3 at q = (0, 1/17, 1/9), ×4, 28 cm⁻¹, 3.8 km/s, 4.2 ps, 1.2%. The modes nearest Γ also stand for the longer waves that the mesh misses, so their shares, and those of the lowest frequencies, depend on the mesh.", "It would be 12% higher without four-phonon scattering, the same with one isotope of each element, and 2% lower by relaxation times, which treat every collision as resisting the flow. Tunnelling between modes gives 30% of it, or 0.22 W/(m K), which is left out of the shares of the heat above. Our own correction for the longest sound waves, which phono3py's mesh samples poorly, gives 8% of the conductivity. In grains of 100 nm, whose walls scatter every phonon, it is 0.68 W/(m K), or 92% as much. That includes 0.22 W/(m K) of tunnelling, which was calculated again with the walls' scattering added to the modes' widths. Of the heat in those grains, tunnelling aside, half is carried below 42 cm⁻¹ and nine tenths below 115, and the lowest three branches carry 62%. With tunnelling, the conductivity within such a grain is 0.53 W/(m K) along a, 1.15 along b and 0.40 along c. Tunnelling isn't calculated again for the mean values without four-phonon scattering and with one isotope of each element, but is held at 0.22 W/(m K).", "By the fitted force constants, the lowest optical mode at Γ is 45 cm⁻¹, moving the atoms mostly along b, with 72% of its kinetic energy on Sn (37% on Sn1 and 35% on Sn2) and 19% on S; and the lowest mode of the waves that double the cell, at q = (0, 0, 1/2), is 10 cm⁻¹, with 67% of its kinetic energy on Sn (40% on Sn1 and 27% on Sn2), 21% on S (12% on S2) and 12% on Se. Under 40 cm⁻¹ the fit can be off by tens of cm⁻¹, and can hide a weak instability. A mode can be low because its atoms are heavy, so these shares needn't show which atom is held most loosely.", "At 600 K its phonons are strongly damped. Heat then also shifts their frequencies, which is left out, and can change the value by a third or more.", "In its harmonic spectrum, by frozen waves, a mode at Γ or on the zone's boundary is too soft, beside the calculation's noise, to be sure of its frequency or that it's real."]}, "run_times": {"this_property": ["Drawing of randomly displaced supercells: 1 s on 4 vCPUs (AMD EPYC).", "r²SCAN+rVV10 single point, 146 runs: from 8 s (30 atoms, 3×3×3 k-mesh) to 53 s (50 atoms, 28 k-points) on 16 vCPUs, summing to 53 min.", "phono3py and FourPhonon, phonon Boltzmann transport with three-phonon scattering and randomly sampled four-phonon processes, after a fit of force constants to given forces (10 atoms, 918 three-phonon q-points): 4.5 min on 16 vCPUs (AMD EPYC).", "Together these used 15 vCPU-hours."]}}